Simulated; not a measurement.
{"formula": "Sc6CN2", "space_group": "C2/m", "property": "surface energy and work function", "of": {"face": "(0 0 1)", "terminations": ["N, with Sc at 0.59 Å, Sc at 1.50 Å and N at 2.08 Å beneath it as cut", "Sc, with Sc at 0.91 Å and C at 1.53 Å beneath it as cut"]}, "method": {"name": "r²SCAN on a slab", "program": "dft", "known_error": "In our r²SCAN tests, work functions were 0.2 eV too low on average and up to 0.7 (37 faces of 16 crystals), and five elements' mean surface energies within 21% of measurement; compounds' are untested."}, "notes": ["The surface stress is rough: in our test on one face of a metal, it went from 0.8 to 1.9 N/m with the mesh and the thickness.", "The cut breaks 38.7 Sc–Sc (3.08 to 3.50 Å) and 12.9 Sc–N (2.25 to 2.26 Å) bonds per nm², for the two new faces together.", "The slab's two sides differ, so its energy and stress are their means, and any pair of numbers is in the order of the terminations.", "The slab is bare and stoichiometric. A learned potential (PET-OMat) chose its cut and starting positions, from which r²SCAN relaxed it, with its middle held. A reconstruction may have been missed, and no other thickness was tried."], "values": {"mean_surface_energy_J_per_m2": 1.93, "work_function_eV": [3.75, 3.5], "mean_tensile_surface_stress_averaged_over_directions_N_per_m": 0.5, "outer_atoms_move_out_from_slab_middle_A": [{"N": -0.17}, {"Sc": -0.05}]}, "structure": {"cell": {"a": 14.286, "b": 3.256, "c": 6.57, "beta": 104.06}, "sites": [["Sc", "4i", 0.1626, 0, 0.0983], ["Sc", "4i", 0.1722, 0, 0.5711], ["Sc", "4i", 0.4947, 0, 0.7598], ["C", "2a", 0, 0, 0], ["N", "4i", 0.3315, 0, 0.6635]], "relaxed_in": "r²SCAN", "starting_structure": "a calculated one from the Alexandria database", "slab": {"atoms": 18, "thickness_A": 12.7, "surface_cell": {"a": 3.26, "b": 7.33, "gamma": 77.2}}}, "ground_state": {"method": "r²SCAN", "program": "dft", "energy_above_hull_meV_per_atom": 22, "magnetic_order": "none"}, "notes_on_the_results": {"notes": ["Another cut of this face gives 1.91 J/m², as the mean of its two sides.", "Another cut of this face gives 1.97 J/m²."]}, "run_times": {"this_property": ["The learned potential PET-OMat, first guess at the structure, which DFT may not use (9 atoms): 14 s on 4 vCPUs (Intel Xeon).", "The learned potential PET-OMat, screening and relaxations of candidate slabs, 3 runs (at most 112 atoms): from 43 s (1 face) to 1.9 min (16 faces) on 16 vCPUs, summing to 3.5 min.", "r²SCAN relaxation in a fixed cell (27 atoms, 60 k-points, cell with vacuum, 6 steps): 1.9 min on 4 vCPUs (AMD EPYC 9R45).", "r²SCAN single point, 2 runs: 23 s (9 atoms, 1,530 k-points) and 42 s (27 atoms, 119 k-points, cell with vacuum) on 16 vCPUs (AMD EPYC).", "r²SCAN single point (9 atoms, 1,547 k-points): 90 s on 4 vCPUs (Intel Xeon 6975P-C).", "r²SCAN relaxation in a fixed cell, 4 runs (cell with vacuum): from 20 s (18 atoms, 72 k-points, 5 steps) to 87 s (36 atoms, 30 k-points, 5 steps) on 16 vCPUs (AMD EPYC), summing to 2.9 min.", "r²SCAN single point, 6 runs: from 18 s (18 atoms, 153 k-points, cell with vacuum) to 94 s (36 atoms, 72 k-points, cell with vacuum) on 16 vCPUs (AMD EPYC), summing to 4.9 min.", "Together these used 3.5 vCPU-hours.", "These runs were for 5 cuts of its faces together."]}}